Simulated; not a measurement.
{"formula": "MnNiZn", "space_group": "Imm2", "property": "optical response and colour of a metal", "method": {"name": "r²SCAN", "program": "dft", "known_error": "In our tests on 21 metals, its reflectance near 633 nm missed the measured one by 4 percentage points in the median, but by 19 to 28 in copper, TiN and AuAl₂, and in an earlier test by 38 in VN."}, "notes": ["The spectrum is that of independent particles, without local fields or spin–orbit coupling. The free electrons' damping isn't calculated, but taken as 0.1 eV. The transitions between bands are smeared by 0.1 eV, and their lifetimes, which would smooth peaks and dips, are left out.", "A reflectance is a flat surface's at normal incidence, and the colour is that of its mirror reflection in daylight. They and ε are means over polarisations. The film is free-standing and has that mean ε, and the sunlight is AM1.5G. The sphere is far smaller than the wavelength, and a value for a range is a mean over photon energy. The dip is the lowest clear local minimum from 390 to 750 nm, and its place is only rough.", "These are the figures of the magnetic order that is given, and can change much with that order. The plasma energy and colour can be far off if the moments are false.", "The lowest plasmon is taken as the first energy at which ε₁ rises through zero with an ε₂ under 2, or under 5 if that zero is sharp. The strongest peak of energy loss can lie far higher. Over 8 eV ε₁ often grazes zero, so the plasmon can be many eV wide, and another zero could have counted. Its energy hasn't been tested against measurement.", "The remaining notes are on the crystal's structure and ground state.", "r²SCAN can give a metal moments that are too large, or that the real one lacks, and can choose the wrong order.", "r²SCAN's large moments on Mn made several metals' volumes over 5% too large in our tests."], "structure": {"cell": {"a": 2.846, "b": 3.257, "c": 8.202}, "sites": [["Mn", "2a", 0, 0, 0], ["Ni", "2a", 0, 0, 0.3412], ["Zn", "2a", 0, 0, 0.6808]], "relaxed_in": "r²SCAN", "starting_structure": "a calculated one from the Alexandria database"}, "values": {"unscreened_plasma_energy_of_free_electrons_eV": 6.26, "least_unscreened_plasma_energy_over_polarisations_eV": 5.89, "polarisation_of_plasmon_and_onset": "along b", "lowest_plasmon_eV": 13.84, "interband_onset_eV": null, "reflectance_percent": {"450 nm": 51, "550 nm": 43, "633 nm": 45, "650 nm": 46}, "permittivity_at_633_nm": {"ε1": 1.5, "ε2": 14}, "dip_in_reflectance": {"wavelength_nm": 580, "reflectance_percent": 42}, "interband_ε2": {"0.5 eV": 13, "0.75 eV": 5.7, "1 eV": 9.9, "1.25 eV": 11, "1.5 eV": 10, "2 eV": 13, "3 eV": 16, "5 eV": 6.7}, "colour_CIELAB": {"L*": 72, "a*": 1, "b*": -7, "C*": 7}, "sunlight_absorbed_by_an_opaque_piece_percent": 42, "daylight_through_a_10_nm_film_percent": 30, "width_of_hyperbolic_range_eV": 0.0, "absorption_of_a_small_sphere_in_water_um2_per_um3": {"400 to 700 nm": 14, "700 to 1350 nm": 9.0}, "mean_interband_ε2_from_800_to_2500_nm": 9.3}, "ground_state": {"method": "r²SCAN", "program": "dft", "energy_above_hull_meV_per_atom": 16, "magnetic_order": "ferromagnetic"}, "notes_on_the_results": {"notes": ["The free electrons' plasma energy is 6.26 eV (5.9 along a, 6.8 along b and 6.1 along c). The plasmon is given for light polarised along b, where the crystal conducts best. That polarisation's ε₁ first rises through zero at 1.71 eV, but with an ε₂ of 14 that is too damped to count as a plasmon. The lowest zero that is sharp, or has little loss, is the plasmon at 13.84 eV.", "Up to 8 eV, the mean ε₂ of the transitions between bands has a local peak of 19 at 2.6 eV. For light polarised along b, the ε₂ of the transitions between bands is already over 1 at 0.3 eV, the lowest energy that is looked at, so no onset is given. A clear window, in which it stays under 1 just above the plasmon, is looked for only where the plasmon lies under 5 eV.", "At 633 nm, depending on the polarisation, it reflects 41% along a, 47% along b and 47% along c, a contrast of 6 points.", "Between 0.5 and 5 eV, a small sphere of it in water absorbs with its most prominent peak at 2.01 eV, where its cross-section for each volume is 14 μm² per μm³ and ε is 2.9 + 11i for the polarisation that absorbs most. By 5 eV that cross-section has risen further, to 76. The sphere's plasmon needs ε₁ near −3.5 and a small ε₂.", "From 2.62 eV to 3.23 eV, ε₁ is negative for one polarisation and positive for another, and that is the widest of several such stretches. But to count as hyperbolic it has to be larger in size than ε₂ in both, and no such range is 0.05 eV wide. Within that stretch it comes nearest at 3.01 eV, where ε is 5.8 + 16i along a, −5.3 + 15i along b and −2.2 + 16i along c."]}, "run_times": {"this_property": ["r²SCAN single point with independent-particle optics (3 atoms, 5,400 k-points, 2,700-point k-mesh for the optics, 49 bands, k·p interpolation between the k-points, spin-polarised): 4.2 min on 4 vCPUs (Intel Xeon)."]}}